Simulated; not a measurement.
{"formula": "Y3Pd7As4", "space_group": "C2/m", "property": "electric field gradients and quadrupole couplings", "method": {"name": "r²SCAN", "program": "dft", "known_error": "In our tests on 74 crystals, 83 quadrupole couplings of various elements lay typically 10% from the measured ones, and within 25% four times in five, though small ones can be far off."}, "notes": ["The gradients are for atoms at rest. Vzz is the tensor's principal value of largest size. A coupling is the size of eQVzz/h, for the isotope's tabulated quadrupole moment Q (Stone, IAEA, INDC(NDS)-0833, 2021). A site's number counts its element's sites in the structure's order."], "caution": "Some of these results are doubtful; see the notes after them.", "structure": {"cell": {"a": 15.623, "b": 4.11, "c": 9.574, "beta": 125.91}, "sites": [["Y", "2a", 0, 0, 0], ["Y", "4i", 0.3204, 0, 0.3263], ["Pd", "2c", 0, 0, 0.5], ["Pd", "4i", 0.1662, 0, 0.4274], ["Pd", "4i", 0.3057, 0, 0.9753], ["Pd", "4i", 0.4875, 0, 0.7047], ["As", "4i", 0.1056, 0, 0.8214], ["As", "4i", 0.3417, 0, 0.7494]], "relaxed_in": "r²SCAN", "starting_structure": "a calculated one from the Alexandria database"}, "values": {"sites": {"Y1": {"Vzz_1e21_V_per_m2": -2.43, "asymmetry": 0.27}, "Y2": {"Vzz_1e21_V_per_m2": 1.08, "asymmetry": 0.34}, "Pd1": {"Vzz_1e21_V_per_m2": null}, "Pd2": {"Vzz_1e21_V_per_m2": null}, "Pd3": {"Vzz_1e21_V_per_m2": null}, "Pd4": {"Vzz_1e21_V_per_m2": null}, "As1": {"Vzz_1e21_V_per_m2": -8.96, "asymmetry": 0.5, "Vzz_axis": "at 41° to its shortest bond (to Pd)", "isotope": "75As", "quadrupole_coupling_size_MHz": 67.4, "highest_NQR_line_MHz": 35.1}, "As2": {"Vzz_1e21_V_per_m2": 7.62, "asymmetry": 0.29, "Vzz_axis": "at 14° to its shortest bond (to Pd)", "isotope": "75As", "quadrupole_coupling_size_MHz": 57.3, "highest_NQR_line_MHz": 29.0}}}, "ground_state": {"method": "r²SCAN", "program": "dft", "energy_above_hull_meV_per_atom": 0, "magnetic_order": "none"}, "notes_on_the_results": {"notes": ["In 10²¹ V/m², Vzz comes out as −6.21 (asymmetry 0.50) at Pd1, +3.2 (asymmetry 0.12) at Pd2, −2.44 (asymmetry 0.19) at Pd3 and −3.73 (asymmetry 0.94) at Pd4. That isn't given as a value, since it's what is left of large parts that cancel, on which our codes have disagreed.", "By Löwdin's projections, As1's p orbital along the axis of Vzz holds 1.32 electrons, and the two across it 1.22 each on average; As2's p orbital along the axis of Vzz holds 1.24 electrons, and the two across it 1.33 each on average. These counts move charge from anions to cations, so they compare only between sites with like neighbours, and to about 0.03 electron. In our tests an imbalance of under 0.2 electron followed the gradient poorly.", "At Y1 and Y2, a coarser mesh of k-points may change the gradient by up to a quarter, or by 0.04 × 10²¹ V/m² where it is small.", "Where the asymmetry is near 1, Vzz's sign and axis say little."]}, "run_times": {"this_property": ["r²SCAN single point with electric field gradients, 2 runs (14 atoms): 19 s (400 k-points) and 34 s (768 k-points) on 16 vCPUs (AMD EPYC).", "r²SCAN single point (14 atoms, 400 k-points): 26 s on 16 vCPUs (AMD EPYC).", "Together these used 21 vCPU-minutes."]}}